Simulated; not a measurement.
{"series": "A free film of ZrO2 with faces that come from the fluorite cube's {100}, 6 layers of cations thick, at its crystal's own lattice, with 2 × (H2O taken up) on each face of the cell", "what_changes": "the phase and its face", "about": "These values are gathered from the members' own records, and the series may have further members that aren't given here. A pair of members is compared in the methods that have both. The methods disagree on it if two put it in opposite orders, each by more than any stated margin, and it's otherwise too close to tell if one is within that margin. Signs are counted likewise. A percentage is null where the mean size is within the margin. Agreement between methods doesn't show that they're right.", "quantities": [{"quantity": "the mean surface energy of its two faces, against free H2O at 0 K, in J/m²", "methods_and_checks": ["Single points, in VASP unless another code is named, on r²SCAN+rVV10 structures that the learned potential PET-MAD searched, at 0 K with static nuclei. One-shot HSE06 is HSE06's energy and levels on r²SCAN+rVV10's orbitals, without self-consistency. r²SCAN+rVV10's adsorption energies of water, with no vibrations, against 10 heats measured on oxides' powders: 39% off on average (our mark is 25%), and 10 are too large in size; the changes between them are 59% off (mark 50%), and 26 of 33 go the right way. This missed our marks. r²SCAN+rVV10's adsorption energies of water and ammonia, with no vibrations, against 6 from thermal desorption off single faces of TiO2 and MgO: 24% off on average (our mark is 25%), and 5 are too large in size; the changes between them are 40% off (mark 50%), and 6 of 6 go the right way. This met our marks. r²SCAN+rVV10's surface energies with water, against 7 measured on powders: 62% off on average (our mark is 25%), and 0 are too large in size; the changes between them are 92% off (mark 50%), and 13 of 17 go the right way. This missed our marks. A search with twice the effort, from another seed, found a lower form, by over 0.02 J/m², in 3 of 34 films with an ending or moved ions that keep their phase. The largest gain was 0.09 J/m², or 8% of their mean surface energy. The records give the forms so found, but a film with no such start may have missed as much."], "members": [{"member": "antipolar orthorhombic (Pbca), (100)", "note": "The bare film that its change counts from is only metastable, 0.33 J/m² over one that has left the phase, in r²SCAN+rVV10.", "r²SCAN+rVV10": -0.091, "r²SCAN": -0.136, "PBEsol": -0.147, "LDA": -0.425, "one-shot HSE06": -0.034, "HSE06": -0.038}, {"member": "cubic (Fm-3m), (100)", "note": "It has left its phase, as it was cut, and its middle fits the tetragonal (P4₂/nmc) crystal."}, {"member": "monoclinic (P2₁/c), (001)", "r²SCAN+rVV10": -0.052, "r²SCAN": -0.093, "PBEsol": -0.137, "LDA": -0.388, "one-shot HSE06": 0.026, "HSE06": 0.021}, {"member": "monoclinic (P2₁/c), (010)", "r²SCAN+rVV10": -0.148, "r²SCAN": -0.184, "PBEsol": -0.212, "LDA": -0.507, "one-shot HSE06": -0.076, "HSE06": -0.081}, {"member": "monoclinic (P2₁/c), (100)", "note": "It lies on another cut of the crystal than the one that breaks the fewest bonds, on which it ended higher or left its phase. Like films may lie on either cut, and a difference between them can be mainly due to that. The bare film that its change counts from lies on another cut of the crystal, so that change includes rearranging the film from one cut to the other.", "r²SCAN+rVV10": -0.133, "r²SCAN": -0.174, "PBEsol": -0.154, "LDA": -0.448, "one-shot HSE06": -0.065, "HSE06": -0.069}, {"member": "non-polar orthorhombic (Pbcn), (001)", "note": "A film that we count as having left this phase is 0.21 J/m² lower in r²SCAN+rVV10. ZrO2's free Pbcn crystal isn't quite a minimum in r²SCAN+rVV10. Any faces with which it leaves its phase are passed over, so its faces needn't be those that it has at other thicknesses.", "r²SCAN+rVV10": -0.211, "r²SCAN": -0.243, "PBEsol": -0.304, "LDA": -0.592, "one-shot HSE06": -0.13, "HSE06": -0.136}, {"member": "non-polar orthorhombic (Pbcn), (010)", "note": "A film that we count as having left this phase is 0.47 J/m² lower in r²SCAN+rVV10. ZrO2's free Pbcn crystal isn't quite a minimum in r²SCAN+rVV10. Any faces with which it leaves its phase are passed over, so its faces needn't be those that it has at other thicknesses.", "r²SCAN+rVV10": -0.034, "r²SCAN": -0.078, "PBEsol": -0.142, "LDA": -0.394, "one-shot HSE06": 0.015, "HSE06": 0.01}, {"member": "non-polar orthorhombic (Pbcn), (100)", "note": "ZrO2's free Pbcn crystal isn't quite a minimum in r²SCAN+rVV10. The bare film that its change counts from is only metastable, 0.59 J/m² over one that has left the phase, in r²SCAN+rVV10.", "r²SCAN+rVV10": -0.141, "r²SCAN": -0.161, "PBEsol": -0.161, "LDA": -0.414, "one-shot HSE06": 0.028, "HSE06": 0.02}, {"member": "polar orthorhombic (Pca2₁), (001)", "note": "It has left its phase, as it was cut."}, {"member": "polar orthorhombic (Pca2₁), (010)", "note": "The bare film that its change counts from is only metastable, 0.37 J/m² over one that has left the phase, in r²SCAN+rVV10.", "r²SCAN+rVV10": -0.125, "r²SCAN": -0.162, "PBEsol": -0.174, "LDA": -0.453, "one-shot HSE06": -0.052, "HSE06": -0.056}, {"member": "polar orthorhombic (Pca2₁), (100)", "note": "The bare film that its change counts from is only metastable, 0.03 J/m² over one that has left the phase, in r²SCAN+rVV10.", "r²SCAN+rVV10": -0.089, "r²SCAN": -0.132, "PBEsol": -0.192, "LDA": -0.478, "one-shot HSE06": -0.009, "HSE06": -0.014}, {"member": "tetragonal (P4₂/nmc), (001)", "note": "A film that we count as having left this phase is 0.29 J/m² lower in r²SCAN+rVV10. Any faces with which it leaves its phase are passed over, so its faces needn't be those that it has at other thicknesses. The bare film that its change counts from is only metastable, 0.03 J/m² over one that has left the phase, in r²SCAN+rVV10.", "r²SCAN+rVV10": 0.1, "r²SCAN": 0.056, "PBEsol": -0.019, "LDA": -0.315, "one-shot HSE06": 0.177, "HSE06": 0.172}, {"member": "tetragonal (P4₂/nmc), (110)", "note": "The bare film that its change counts from is only metastable, 0.54 J/m² over one that has left the phase, in r²SCAN+rVV10.", "r²SCAN+rVV10": -0.226, "r²SCAN": -0.256, "PBEsol": -0.292, "LDA": -0.628, "one-shot HSE06": -0.111, "HSE06": -0.117}], "agreement": {"margin": 0.02, "all methods": {"on_each_member's_sign": {"agree": 6, "disagree": 3, "too_close_to_tell": 2}, "on_each_pair's_order": {"agree": 34, "disagree": 5, "too_close_to_tell": 16}}, "r²SCAN against r²SCAN+rVV10": {"on_each_member's_sign": {"agree": 11, "disagree": 0}, "on_each_pair's_order": {"agree": 47, "disagree": 0, "too_close_to_tell": 8}, "mean_difference": -0.0375, "mean_absolute_difference_as_percent_of_the_mean_size": 30.6, "mean_absolute_difference_in_changes_between_members_as_percent_of_their_mean_size": 8.5}, "PBEsol against r²SCAN+rVV10": {"on_each_member's_sign": {"agree": 10, "disagree": 0, "too_close_to_tell": 1}, "on_each_pair's_order": {"agree": 36, "disagree": 2, "too_close_to_tell": 17}, "mean_difference": -0.0713, "mean_absolute_difference_as_percent_of_the_mean_size": 58.1, "mean_absolute_difference_in_changes_between_members_as_percent_of_their_mean_size": 39.7}, "LDA against r²SCAN+rVV10": {"on_each_member's_sign": {"agree": 10, "disagree": 1}, "on_each_pair's_order": {"agree": 42, "disagree": 3, "too_close_to_tell": 10}, "mean_difference": -0.354, "mean_absolute_difference_as_percent_of_the_mean_size": 288.3, "mean_absolute_difference_in_changes_between_members_as_percent_of_their_mean_size": 49.0}, "one-shot HSE06 against r²SCAN+rVV10": {"on_each_member's_sign": {"agree": 7, "disagree": 2, "too_close_to_tell": 2}, "on_each_pair's_order": {"agree": 42, "disagree": 2, "too_close_to_tell": 11}, "mean_difference": 0.0835, "mean_absolute_difference_as_percent_of_the_mean_size": 68.1, "mean_absolute_difference_in_changes_between_members_as_percent_of_their_mean_size": 32.2}, "HSE06 against r²SCAN+rVV10": {"on_each_member's_sign": {"agree": 7, "disagree": 1, "too_close_to_tell": 3}, "on_each_pair's_order": {"agree": 42, "disagree": 2, "too_close_to_tell": 11}, "mean_difference": 0.0784, "mean_absolute_difference_as_percent_of_the_mean_size": 63.9, "mean_absolute_difference_in_changes_between_members_as_percent_of_their_mean_size": 31.1}}}, {"quantity": "the film's energy over the compound's usual crystal, against free H2O at 0 K, in meV per cation", "methods_and_checks": ["Single points, in VASP unless another code is named, on r²SCAN+rVV10 structures that the learned potential PET-MAD searched, at 0 K with static nuclei. One-shot HSE06 is HSE06's energy and levels on r²SCAN+rVV10's orbitals, without self-consistency. r²SCAN+rVV10's adsorption energies of water, with no vibrations, against 10 heats measured on oxides' powders: 39% off on average (our mark is 25%), and 10 are too large in size; the changes between them are 59% off (mark 50%), and 26 of 33 go the right way. This missed our marks. r²SCAN+rVV10's adsorption energies of water and ammonia, with no vibrations, against 6 from thermal desorption off single faces of TiO2 and MgO: 24% off on average (our mark is 25%), and 5 are too large in size; the changes between them are 40% off (mark 50%), and 6 of 6 go the right way. This met our marks. r²SCAN+rVV10's surface energies with water, against 7 measured on powders: 62% off on average (our mark is 25%), and 0 are too large in size; the changes between them are 92% off (mark 50%), and 13 of 17 go the right way. This missed our marks. A search with twice the effort, from another seed, found a lower form, by over 0.02 J/m², in 3 of 34 films with an ending or moved ions that keep their phase. The largest gain was 0.09 J/m², or 8% of their mean surface energy. The records give the forms so found, but a film with no such start may have missed as much."], "members": [{"member": "antipolar orthorhombic (Pbca), (100)", "note": "The bare film that its change counts from is only metastable, 0.33 J/m² over one that has left the phase, in r²SCAN+rVV10.", "r²SCAN+rVV10": -4.2, "r²SCAN": 2.0, "PBEsol": 0.1, "LDA": -91.8, "one-shot HSE06": 45.1, "HSE06": 44.4}, {"member": "cubic (Fm-3m), (100)", "note": "It has left its phase, as it was cut, and its middle fits the tetragonal (P4₂/nmc) crystal.", "r²SCAN+rVV10": 20.0, "r²SCAN": 38.2, "PBEsol": 8.7, "LDA": -132.6, "one-shot HSE06": 89.0, "HSE06": 85.1}, {"member": "monoclinic (P2₁/c), (001)", "r²SCAN+rVV10": -14.5, "r²SCAN": -26.0, "PBEsol": -38.2, "LDA": -108.4, "one-shot HSE06": 7.3, "HSE06": 5.9}, {"member": "monoclinic (P2₁/c), (010)", "r²SCAN+rVV10": -41.4, "r²SCAN": -51.3, "PBEsol": -59.1, "LDA": -141.4, "one-shot HSE06": -21.2, "HSE06": -22.5}, {"member": "monoclinic (P2₁/c), (100)", "note": "It lies on another cut of the crystal than the one that breaks the fewest bonds, on which it ended higher or left its phase. Like films may lie on either cut, and a difference between them can be mainly due to that. The bare film that its change counts from lies on another cut of the crystal, so that change includes rearranging the film from one cut to the other.", "r²SCAN+rVV10": -38.4, "r²SCAN": -50.2, "PBEsol": -44.4, "LDA": -129.1, "one-shot HSE06": -18.6, "HSE06": -19.8}, {"member": "non-polar orthorhombic (Pbcn), (001)", "note": "A film that we count as having left this phase is 0.21 J/m² lower in r²SCAN+rVV10. ZrO2's free Pbcn crystal isn't quite a minimum in r²SCAN+rVV10. Any faces with which it leaves its phase are passed over, so its faces needn't be those that it has at other thicknesses.", "r²SCAN+rVV10": 80.4, "r²SCAN": 54.7, "PBEsol": 70.3, "LDA": 24.1, "one-shot HSE06": 70.3, "HSE06": 72.1}, {"member": "non-polar orthorhombic (Pbcn), (010)", "note": "A film that we count as having left this phase is 0.47 J/m² lower in r²SCAN+rVV10. ZrO2's free Pbcn crystal isn't quite a minimum in r²SCAN+rVV10. Any faces with which it leaves its phase are passed over, so its faces needn't be those that it has at other thicknesses.", "r²SCAN+rVV10": 133.2, "r²SCAN": 104.7, "PBEsol": 121.0, "LDA": 91.3, "one-shot HSE06": 112.5, "HSE06": 114.7}, {"member": "non-polar orthorhombic (Pbcn), (100)", "note": "ZrO2's free Pbcn crystal isn't quite a minimum in r²SCAN+rVV10. The bare film that its change counts from is only metastable, 0.59 J/m² over one that has left the phase, in r²SCAN+rVV10.", "r²SCAN+rVV10": 99.9, "r²SCAN": 77.1, "PBEsol": 110.7, "LDA": 72.8, "one-shot HSE06": 117.1, "HSE06": 118.1}, {"member": "polar orthorhombic (Pca2₁), (001)", "note": "It has left its phase, as it was cut.", "r²SCAN+rVV10": -2.8, "r²SCAN": -6.5, "PBEsol": -19.1, "LDA": -125.8, "one-shot HSE06": 18.3, "HSE06": 17.0}, {"member": "polar orthorhombic (Pca2₁), (010)", "note": "The bare film that its change counts from is only metastable, 0.37 J/m² over one that has left the phase, in r²SCAN+rVV10.", "r²SCAN+rVV10": 0.0, "r²SCAN": 4.8, "PBEsol": 3.7, "LDA": -86.4, "one-shot HSE06": 47.9, "HSE06": 47.1}, {"member": "polar orthorhombic (Pca2₁), (100)", "note": "The bare film that its change counts from is only metastable, 0.03 J/m² over one that has left the phase, in r²SCAN+rVV10.", "r²SCAN+rVV10": 11.0, "r²SCAN": 14.7, "PBEsol": 0.9, "LDA": -88.0, "one-shot HSE06": 60.1, "HSE06": 59.1}, {"member": "tetragonal (P4₂/nmc), (001)", "note": "A film that we count as having left this phase is 0.29 J/m² lower in r²SCAN+rVV10. Any faces with which it leaves its phase are passed over, so its faces needn't be those that it has at other thicknesses. The bare film that its change counts from is only metastable, 0.03 J/m² over one that has left the phase, in r²SCAN+rVV10.", "r²SCAN+rVV10": 87.6, "r²SCAN": 94.7, "PBEsol": 73.6, "LDA": -30.0, "one-shot HSE06": 144.2, "HSE06": 141.7}, {"member": "tetragonal (P4₂/nmc), (110)", "note": "The bare film that its change counts from is only metastable, 0.54 J/m² over one that has left the phase, in r²SCAN+rVV10.", "r²SCAN+rVV10": -1.2, "r²SCAN": 9.4, "PBEsol": -1.8, "LDA": -118.2, "one-shot HSE06": 66.0, "HSE06": 63.1}], "agreement": {"margin": 3.0, "all methods": {"on_each_member's_sign": {"agree": 5, "disagree": 8}, "on_each_pair's_order": {"agree": 54, "disagree": 17, "too_close_to_tell": 7}}, "r²SCAN against r²SCAN+rVV10": {"on_each_member's_sign": {"agree": 9, "disagree": 0, "too_close_to_tell": 4}, "on_each_pair's_order": {"agree": 70, "disagree": 1, "too_close_to_tell": 7}, "mean_difference": -4.87, "mean_absolute_difference_as_percent_of_the_mean_size": 30.8, "mean_absolute_difference_in_changes_between_members_as_percent_of_their_mean_size": 27.7}, "PBEsol against r²SCAN+rVV10": {"on_each_member's_sign": {"agree": 8, "disagree": 0, "too_close_to_tell": 5}, "on_each_pair's_order": {"agree": 69, "disagree": 0, "too_close_to_tell": 9}, "mean_difference": -7.94, "mean_absolute_difference_as_percent_of_the_mean_size": 26.3, "mean_absolute_difference_in_changes_between_members_as_percent_of_their_mean_size": 18.3}, "LDA against r²SCAN+rVV10": {"on_each_member's_sign": {"agree": 7, "disagree": 3, "too_close_to_tell": 3}, "on_each_pair's_order": {"agree": 61, "disagree": 10, "too_close_to_tell": 7}, "mean_difference": -91.8, "mean_absolute_difference_as_percent_of_the_mean_size": 223.2, "mean_absolute_difference_in_changes_between_members_as_percent_of_their_mean_size": 62.2}, "one-shot HSE06 against r²SCAN+rVV10": {"on_each_member's_sign": {"agree": 8, "disagree": 2, "too_close_to_tell": 3}, "on_each_pair's_order": {"agree": 66, "disagree": 5, "too_close_to_tell": 7}, "mean_difference": 31.4, "mean_absolute_difference_as_percent_of_the_mean_size": 87.9, "mean_absolute_difference_in_changes_between_members_as_percent_of_their_mean_size": 51.1}, "HSE06 against r²SCAN+rVV10": {"on_each_member's_sign": {"agree": 8, "disagree": 2, "too_close_to_tell": 3}, "on_each_pair's_order": {"agree": 66, "disagree": 5, "too_close_to_tell": 7}, "mean_difference": 30.5, "mean_absolute_difference_as_percent_of_the_mean_size": 84.2, "mean_absolute_difference_in_changes_between_members_as_percent_of_their_mean_size": 48.1}}}, {"quantity": "the film's gap, in eV", "methods_and_checks": ["Single points, in VASP unless another code is named, on r²SCAN+rVV10 structures that the learned potential PET-MAD searched, at 0 K with static nuclei. One-shot HSE06 is HSE06's energy and levels on r²SCAN+rVV10's orbitals, without self-consistency. The crystals' ionisation energies in HSE06, one-shot or self-consistent, against 9 from photoemission on oxides and GaN: 7% off on average (our mark is 10%), and 3 are too large in size; the changes between them are 71% off (mark 50%), and 24 of 27 go the right way. This missed our marks. A search with twice the effort, from another seed, found a lower form, by over 0.02 J/m², in 3 of 34 films with an ending or moved ions that keep their phase. The largest gain was 0.09 J/m², or 8% of their mean surface energy. The records give the forms so found, but a film with no such start may have missed as much. With hydrogen on the faces, the levels depend on which of several nearly tied arrangements is lowest. In 33 of our first 94 watered films with several forms, those within 0.1 eV of each other differed by over 0.5 eV in the vacuum's step, and by up to 1.9 eV, or 30% of an ionisation energy. One-shot gaps are wider than self-consistent ones by 10% in TiO2, 32% in CeO2, and within 5% of them in our other compounds that had both."], "members": [{"member": "antipolar orthorhombic (Pbca), (100)", "note": "The bare film that its change counts from is only metastable, 0.33 J/m² over one that has left the phase, in r²SCAN+rVV10.", "r²SCAN+rVV10": 4.43, "one-shot HSE06": 5.74, "HSE06": 5.61}, {"member": "cubic (Fm-3m), (100)", "note": "It has left its phase, as it was cut, and its middle fits the tetragonal (P4₂/nmc) crystal.", "r²SCAN+rVV10": 4.5, "one-shot HSE06": 5.75, "HSE06": 5.64}, {"member": "monoclinic (P2₁/c), (001)", "r²SCAN+rVV10": 4.23, "one-shot HSE06": 5.41, "HSE06": 5.32}, {"member": "monoclinic (P2₁/c), (010)", "r²SCAN+rVV10": 4.27, "one-shot HSE06": 5.45, "HSE06": 5.35}, {"member": "monoclinic (P2₁/c), (100)", "note": "It lies on another cut of the crystal than the one that breaks the fewest bonds, on which it ended higher or left its phase. Like films may lie on either cut, and a difference between them can be mainly due to that. The bare film that its change counts from lies on another cut of the crystal, so that change includes rearranging the film from one cut to the other.", "r²SCAN+rVV10": 4.16, "one-shot HSE06": 5.35, "HSE06": 5.25}, {"member": "non-polar orthorhombic (Pbcn), (001)", "note": "A film that we count as having left this phase is 0.21 J/m² lower in r²SCAN+rVV10. ZrO2's free Pbcn crystal isn't quite a minimum in r²SCAN+rVV10. Any faces with which it leaves its phase are passed over, so its faces needn't be those that it has at other thicknesses.", "r²SCAN+rVV10": 4.9, "one-shot HSE06": 6.14, "HSE06": 6.05}, {"member": "non-polar orthorhombic (Pbcn), (010)", "note": "A film that we count as having left this phase is 0.47 J/m² lower in r²SCAN+rVV10. ZrO2's free Pbcn crystal isn't quite a minimum in r²SCAN+rVV10. Any faces with which it leaves its phase are passed over, so its faces needn't be those that it has at other thicknesses.", "r²SCAN+rVV10": 4.91, "one-shot HSE06": 6.14, "HSE06": 6.05}, {"member": "non-polar orthorhombic (Pbcn), (100)", "note": "ZrO2's free Pbcn crystal isn't quite a minimum in r²SCAN+rVV10. The bare film that its change counts from is only metastable, 0.59 J/m² over one that has left the phase, in r²SCAN+rVV10.", "r²SCAN+rVV10": 4.85, "one-shot HSE06": 6.15, "HSE06": 6.03}, {"member": "polar orthorhombic (Pca2₁), (001)", "note": "It has left its phase, as it was cut.", "r²SCAN+rVV10": 4.54, "one-shot HSE06": 5.48, "HSE06": 5.27}, {"member": "polar orthorhombic (Pca2₁), (010)", "note": "The bare film that its change counts from is only metastable, 0.37 J/m² over one that has left the phase, in r²SCAN+rVV10.", "r²SCAN+rVV10": 4.5, "one-shot HSE06": 5.74, "HSE06": 5.64}, {"member": "polar orthorhombic (Pca2₁), (100)", "note": "The bare film that its change counts from is only metastable, 0.03 J/m² over one that has left the phase, in r²SCAN+rVV10.", "r²SCAN+rVV10": 4.56, "one-shot HSE06": 5.78, "HSE06": 5.69}, {"member": "tetragonal (P4₂/nmc), (001)", "note": "A film that we count as having left this phase is 0.29 J/m² lower in r²SCAN+rVV10. Any faces with which it leaves its phase are passed over, so its faces needn't be those that it has at other thicknesses. The bare film that its change counts from is only metastable, 0.03 J/m² over one that has left the phase, in r²SCAN+rVV10.", "r²SCAN+rVV10": 4.52, "one-shot HSE06": 5.78, "HSE06": 5.67}, {"member": "tetragonal (P4₂/nmc), (110)", "note": "The bare film that its change counts from is only metastable, 0.54 J/m² over one that has left the phase, in r²SCAN+rVV10.", "r²SCAN+rVV10": 4.65, "one-shot HSE06": 5.9, "HSE06": 5.78}], "agreement": {"margin": 0.05, "all methods": {"on_each_member's_sign": {"agree": 13, "disagree": 0}, "on_each_pair's_order": {"agree": 56, "disagree": 2, "too_close_to_tell": 20}}, "one-shot HSE06 against r²SCAN+rVV10": {"on_each_member's_sign": {"agree": 13, "disagree": 0}, "on_each_pair's_order": {"agree": 58, "disagree": 1, "too_close_to_tell": 19}, "mean_difference": 1.21, "mean_absolute_difference_as_percent_of_the_mean_size": 26.8, "mean_absolute_difference_in_changes_between_members_as_percent_of_their_mean_size": 30.8}, "HSE06 against r²SCAN+rVV10": {"on_each_member's_sign": {"agree": 13, "disagree": 0}, "on_each_pair's_order": {"agree": 58, "disagree": 2, "too_close_to_tell": 18}, "mean_difference": 1.1, "mean_absolute_difference_as_percent_of_the_mean_size": 24.3, "mean_absolute_difference_in_changes_between_members_as_percent_of_their_mean_size": 33.2}}}, {"quantity": "the crystal's ionisation energy through the film's faces, as their mean, in eV", "methods_and_checks": ["Single points, in VASP unless another code is named, on r²SCAN+rVV10 structures that the learned potential PET-MAD searched, at 0 K with static nuclei. One-shot HSE06 is HSE06's energy and levels on r²SCAN+rVV10's orbitals, without self-consistency. The crystals' ionisation energies in HSE06, one-shot or self-consistent, against 9 from photoemission on oxides and GaN: 7% off on average (our mark is 10%), and 3 are too large in size; the changes between them are 71% off (mark 50%), and 24 of 27 go the right way. This missed our marks. A search with twice the effort, from another seed, found a lower form, by over 0.02 J/m², in 3 of 34 films with an ending or moved ions that keep their phase. The largest gain was 0.09 J/m², or 8% of their mean surface energy. The records give the forms so found, but a film with no such start may have missed as much. With hydrogen on the faces, the levels depend on which of several nearly tied arrangements is lowest. In 33 of our first 94 watered films with several forms, those within 0.1 eV of each other differed by over 0.5 eV in the vacuum's step, and by up to 1.9 eV, or 30% of an ionisation energy. One-shot gaps are wider than self-consistent ones by 10% in TiO2, 32% in CeO2, and within 5% of them in our other compounds that had both."], "members": [{"member": "antipolar orthorhombic (Pbca), (100)", "note": "The bare film that its change counts from is only metastable, 0.33 J/m² over one that has left the phase, in r²SCAN+rVV10.", "r²SCAN+rVV10": 7.32, "one-shot HSE06": 8.08, "HSE06": 8.12}, {"member": "cubic (Fm-3m), (100)", "note": "It has left its phase, as it was cut, and its middle fits the tetragonal (P4₂/nmc) crystal."}, {"member": "monoclinic (P2₁/c), (001)", "r²SCAN+rVV10": 6.39, "one-shot HSE06": 7.12, "HSE06": 7.09}, {"member": "monoclinic (P2₁/c), (010)", "r²SCAN+rVV10": 6.07, "one-shot HSE06": 6.8, "HSE06": 6.8}, {"member": "monoclinic (P2₁/c), (100)", "note": "It lies on another cut of the crystal than the one that breaks the fewest bonds, on which it ended higher or left its phase. Like films may lie on either cut, and a difference between them can be mainly due to that. The bare film that its change counts from lies on another cut of the crystal, so that change includes rearranging the film from one cut to the other.", "r²SCAN+rVV10": 5.34, "one-shot HSE06": 6.08, "HSE06": 6.02}, {"member": "non-polar orthorhombic (Pbcn), (001)", "note": "A film that we count as having left this phase is 0.21 J/m² lower in r²SCAN+rVV10. ZrO2's free Pbcn crystal isn't quite a minimum in r²SCAN+rVV10. Any faces with which it leaves its phase are passed over, so its faces needn't be those that it has at other thicknesses.", "r²SCAN+rVV10": 6.87, "one-shot HSE06": 7.61, "HSE06": 7.65}, {"member": "non-polar orthorhombic (Pbcn), (010)", "note": "A film that we count as having left this phase is 0.47 J/m² lower in r²SCAN+rVV10. ZrO2's free Pbcn crystal isn't quite a minimum in r²SCAN+rVV10. Any faces with which it leaves its phase are passed over, so its faces needn't be those that it has at other thicknesses.", "r²SCAN+rVV10": 6.29, "one-shot HSE06": 7.04, "HSE06": 7.04}, {"member": "non-polar orthorhombic (Pbcn), (100)", "note": "ZrO2's free Pbcn crystal isn't quite a minimum in r²SCAN+rVV10. The bare film that its change counts from is only metastable, 0.59 J/m² over one that has left the phase, in r²SCAN+rVV10.", "r²SCAN+rVV10": 6.23, "one-shot HSE06": 6.99, "HSE06": 6.95}, {"member": "polar orthorhombic (Pca2₁), (001)", "note": "It has left its phase, as it was cut."}, {"member": "polar orthorhombic (Pca2₁), (010)", "note": "The bare film that its change counts from is only metastable, 0.37 J/m² over one that has left the phase, in r²SCAN+rVV10.", "r²SCAN+rVV10": 7.2, "one-shot HSE06": 7.95, "HSE06": 8.0}, {"member": "polar orthorhombic (Pca2₁), (100)", "note": "The bare film that its change counts from is only metastable, 0.03 J/m² over one that has left the phase, in r²SCAN+rVV10.", "r²SCAN+rVV10": 6.29, "one-shot HSE06": 7.04, "HSE06": 7.02}, {"member": "tetragonal (P4₂/nmc), (001)", "note": "A film that we count as having left this phase is 0.29 J/m² lower in r²SCAN+rVV10. Any faces with which it leaves its phase are passed over, so its faces needn't be those that it has at other thicknesses. The bare film that its change counts from is only metastable, 0.03 J/m² over one that has left the phase, in r²SCAN+rVV10.", "r²SCAN+rVV10": 6.77, "one-shot HSE06": 7.49, "HSE06": 7.49}, {"member": "tetragonal (P4₂/nmc), (110)", "note": "The bare film that its change counts from is only metastable, 0.54 J/m² over one that has left the phase, in r²SCAN+rVV10.", "r²SCAN+rVV10": 6.09, "one-shot HSE06": 6.81, "HSE06": 6.81}], "agreement": {"margin": 0.05, "all methods": {"on_each_member's_sign": {"agree": 11, "disagree": 0}, "on_each_pair's_order": {"agree": 50, "disagree": 0, "too_close_to_tell": 5}}, "one-shot HSE06 against r²SCAN+rVV10": {"on_each_member's_sign": {"agree": 11, "disagree": 0}, "on_each_pair's_order": {"agree": 51, "disagree": 0, "too_close_to_tell": 4}, "mean_difference": 0.741, "mean_absolute_difference_as_percent_of_the_mean_size": 11.5, "mean_absolute_difference_in_changes_between_members_as_percent_of_their_mean_size": 2.6}, "HSE06 against r²SCAN+rVV10": {"on_each_member's_sign": {"agree": 11, "disagree": 0}, "on_each_pair's_order": {"agree": 52, "disagree": 0, "too_close_to_tell": 3}, "mean_difference": 0.739, "mean_absolute_difference_as_percent_of_the_mean_size": 11.5, "mean_absolute_difference_in_changes_between_members_as_percent_of_their_mean_size": 7.0}}}, {"quantity": "the energy of the change from the bare film, against free H2O at 0 K, in eV for each (H2O taken up)", "methods_and_checks": ["Single points, in VASP unless another code is named, on r²SCAN+rVV10 structures that the learned potential PET-MAD searched, at 0 K with static nuclei. One-shot HSE06 is HSE06's energy and levels on r²SCAN+rVV10's orbitals, without self-consistency. r²SCAN+rVV10's adsorption energies of water, with no vibrations, against 10 heats measured on oxides' powders: 39% off on average (our mark is 25%), and 10 are too large in size; the changes between them are 59% off (mark 50%), and 26 of 33 go the right way. This missed our marks. r²SCAN+rVV10's adsorption energies of water and ammonia, with no vibrations, against 6 from thermal desorption off single faces of TiO2 and MgO: 24% off on average (our mark is 25%), and 5 are too large in size; the changes between them are 40% off (mark 50%), and 6 of 6 go the right way. This met our marks. r²SCAN+rVV10's surface energies with water, against 7 measured on powders: 62% off on average (our mark is 25%), and 0 are too large in size; the changes between them are 92% off (mark 50%), and 13 of 17 go the right way. This missed our marks. A search with twice the effort, from another seed, found a lower form, by over 0.02 J/m², in 3 of 34 films with an ending or moved ions that keep their phase. The largest gain was 0.09 J/m², or 8% of their mean surface energy. The records give the forms so found, but a film with no such start may have missed as much."], "members": [{"member": "antipolar orthorhombic (Pbca), (100)", "note": "The bare film that its change counts from is only metastable, 0.33 J/m² over one that has left the phase, in r²SCAN+rVV10.", "r²SCAN+rVV10": -1.844, "r²SCAN": -1.682, "PBEsol": -1.564, "LDA": -1.983, "one-shot HSE06": -1.494, "HSE06": -1.495}, {"member": "cubic (Fm-3m), (100)", "note": "It has left its phase, as it was cut, and its middle fits the tetragonal (P4₂/nmc) crystal.", "r²SCAN+rVV10": -2.51, "r²SCAN": -2.328, "PBEsol": -2.209, "LDA": -2.697, "one-shot HSE06": -2.089, "HSE06": -2.086}, {"member": "monoclinic (P2₁/c), (001)", "r²SCAN+rVV10": -1.573, "r²SCAN": -1.401, "PBEsol": -1.411, "LDA": -1.866, "one-shot HSE06": -1.214, "HSE06": -1.219}, {"member": "monoclinic (P2₁/c), (010)", "r²SCAN+rVV10": -1.464, "r²SCAN": -1.314, "PBEsol": -1.29, "LDA": -1.746, "one-shot HSE06": -1.147, "HSE06": -1.152}, {"member": "monoclinic (P2₁/c), (100)", "note": "It lies on another cut of the crystal than the one that breaks the fewest bonds, on which it ended higher or left its phase. Like films may lie on either cut, and a difference between them can be mainly due to that. The bare film that its change counts from lies on another cut of the crystal, so that change includes rearranging the film from one cut to the other.", "r²SCAN+rVV10": -1.801, "r²SCAN": -1.647, "PBEsol": -1.513, "LDA": -1.959, "one-shot HSE06": -1.461, "HSE06": -1.463}, {"member": "non-polar orthorhombic (Pbcn), (100)", "note": "ZrO2's free Pbcn crystal isn't quite a minimum in r²SCAN+rVV10. The bare film that its change counts from is only metastable, 0.59 J/m² over one that has left the phase, in r²SCAN+rVV10.", "r²SCAN+rVV10": -2.184, "r²SCAN": -2.009, "PBEsol": -1.862, "LDA": -2.315, "one-shot HSE06": -1.803, "HSE06": -1.8}, {"member": "polar orthorhombic (Pca2₁), (010)", "note": "The bare film that its change counts from is only metastable, 0.37 J/m² over one that has left the phase, in r²SCAN+rVV10.", "r²SCAN+rVV10": -1.856, "r²SCAN": -1.694, "PBEsol": -1.576, "LDA": -1.994, "one-shot HSE06": -1.506, "HSE06": -1.507}, {"member": "polar orthorhombic (Pca2₁), (100)", "note": "The bare film that its change counts from is only metastable, 0.03 J/m² over one that has left the phase, in r²SCAN+rVV10.", "r²SCAN+rVV10": -1.49, "r²SCAN": -1.315, "PBEsol": -1.324, "LDA": -1.78, "one-shot HSE06": -1.109, "HSE06": -1.114}, {"member": "tetragonal (P4₂/nmc), (001)", "note": "A film that we count as having left this phase is 0.29 J/m² lower in r²SCAN+rVV10. Any faces with which it leaves its phase are passed over, so its faces needn't be those that it has at other thicknesses. The bare film that its change counts from is only metastable, 0.03 J/m² over one that has left the phase, in r²SCAN+rVV10.", "r²SCAN+rVV10": -1.25, "r²SCAN": -1.072, "PBEsol": -1.107, "LDA": -1.596, "one-shot HSE06": -0.881, "HSE06": -0.888}, {"member": "tetragonal (P4₂/nmc), (110)", "note": "The bare film that its change counts from is only metastable, 0.54 J/m² over one that has left the phase, in r²SCAN+rVV10.", "r²SCAN+rVV10": -1.951, "r²SCAN": -1.758, "PBEsol": -1.748, "LDA": -2.295, "one-shot HSE06": -1.566, "HSE06": -1.57}], "agreement": {"margin": 0.03, "all methods": {"on_each_member's_sign": {"agree": 10, "disagree": 0}, "on_each_pair's_order": {"agree": 41, "disagree": 1, "too_close_to_tell": 3}}, "r²SCAN against r²SCAN+rVV10": {"on_each_member's_sign": {"agree": 10, "disagree": 0}, "on_each_pair's_order": {"agree": 43, "disagree": 0, "too_close_to_tell": 2}, "mean_difference": 0.17, "mean_absolute_difference_as_percent_of_the_mean_size": 9.5, "mean_absolute_difference_in_changes_between_members_as_percent_of_their_mean_size": 3.6}, "PBEsol against r²SCAN+rVV10": {"on_each_member's_sign": {"agree": 10, "disagree": 0}, "on_each_pair's_order": {"agree": 43, "disagree": 0, "too_close_to_tell": 2}, "mean_difference": 0.232, "mean_absolute_difference_as_percent_of_the_mean_size": 12.9, "mean_absolute_difference_in_changes_between_members_as_percent_of_their_mean_size": 18.3}, "LDA against r²SCAN+rVV10": {"on_each_member's_sign": {"agree": 10, "disagree": 0}, "on_each_pair's_order": {"agree": 41, "disagree": 0, "too_close_to_tell": 4}, "mean_difference": -0.231, "mean_absolute_difference_as_percent_of_the_mean_size": 12.9, "mean_absolute_difference_in_changes_between_members_as_percent_of_their_mean_size": 23.7}, "one-shot HSE06 against r²SCAN+rVV10": {"on_each_member's_sign": {"agree": 10, "disagree": 0}, "on_each_pair's_order": {"agree": 43, "disagree": 0, "too_close_to_tell": 2}, "mean_difference": 0.365, "mean_absolute_difference_as_percent_of_the_mean_size": 20.4, "mean_absolute_difference_in_changes_between_members_as_percent_of_their_mean_size": 7.7}, "HSE06 against r²SCAN+rVV10": {"on_each_member's_sign": {"agree": 10, "disagree": 0}, "on_each_pair's_order": {"agree": 43, "disagree": 0, "too_close_to_tell": 2}, "mean_difference": 0.363, "mean_absolute_difference_as_percent_of_the_mean_size": 20.2, "mean_absolute_difference_in_changes_between_members_as_percent_of_their_mean_size": 8.1}}}, {"quantity": "the mean surface stress, in N/m", "methods_and_checks": ["Single points, in VASP unless another code is named, on r²SCAN+rVV10 structures that the learned potential PET-MAD searched, at 0 K with static nuclei. One-shot HSE06 is HSE06's energy and levels on r²SCAN+rVV10's orbitals, without self-consistency. It hasn't been checked against measurements. A search with twice the effort, from another seed, found a lower form, by over 0.02 J/m², in 3 of 34 films with an ending or moved ions that keep their phase. The largest gain was 0.09 J/m², or 8% of their mean surface energy. The records give the forms so found, but a film with no such start may have missed as much."], "members": [{"member": "antipolar orthorhombic (Pbca), (100)", "note": "The bare film that its change counts from is only metastable, 0.33 J/m² over one that has left the phase, in r²SCAN+rVV10.", "r²SCAN+rVV10": -1.44}, {"member": "cubic (Fm-3m), (100)", "note": "It has left its phase, as it was cut, and its middle fits the tetragonal (P4₂/nmc) crystal."}, {"member": "monoclinic (P2₁/c), (001)", "r²SCAN+rVV10": 0.62}, {"member": "monoclinic (P2₁/c), (010)", "r²SCAN+rVV10": -0.58}, {"member": "monoclinic (P2₁/c), (100)", "note": "It lies on another cut of the crystal than the one that breaks the fewest bonds, on which it ended higher or left its phase. Like films may lie on either cut, and a difference between them can be mainly due to that. The bare film that its change counts from lies on another cut of the crystal, so that change includes rearranging the film from one cut to the other.", "r²SCAN+rVV10": -1.52}, {"member": "non-polar orthorhombic (Pbcn), (001)", "note": "A film that we count as having left this phase is 0.21 J/m² lower in r²SCAN+rVV10. ZrO2's free Pbcn crystal isn't quite a minimum in r²SCAN+rVV10. Any faces with which it leaves its phase are passed over, so its faces needn't be those that it has at other thicknesses.", "r²SCAN+rVV10": 0.23}, {"member": "non-polar orthorhombic (Pbcn), (010)", "note": "A film that we count as having left this phase is 0.47 J/m² lower in r²SCAN+rVV10. ZrO2's free Pbcn crystal isn't quite a minimum in r²SCAN+rVV10. Any faces with which it leaves its phase are passed over, so its faces needn't be those that it has at other thicknesses.", "r²SCAN+rVV10": 0.29}, {"member": "non-polar orthorhombic (Pbcn), (100)", "note": "ZrO2's free Pbcn crystal isn't quite a minimum in r²SCAN+rVV10. The bare film that its change counts from is only metastable, 0.59 J/m² over one that has left the phase, in r²SCAN+rVV10.", "r²SCAN+rVV10": 4.37}, {"member": "polar orthorhombic (Pca2₁), (001)", "note": "It has left its phase, as it was cut."}, {"member": "polar orthorhombic (Pca2₁), (010)", "note": "The bare film that its change counts from is only metastable, 0.37 J/m² over one that has left the phase, in r²SCAN+rVV10.", "r²SCAN+rVV10": -1.17}, {"member": "polar orthorhombic (Pca2₁), (100)", "note": "The bare film that its change counts from is only metastable, 0.03 J/m² over one that has left the phase, in r²SCAN+rVV10.", "r²SCAN+rVV10": -0.4}, {"member": "tetragonal (P4₂/nmc), (001)", "note": "A film that we count as having left this phase is 0.29 J/m² lower in r²SCAN+rVV10. Any faces with which it leaves its phase are passed over, so its faces needn't be those that it has at other thicknesses. The bare film that its change counts from is only metastable, 0.03 J/m² over one that has left the phase, in r²SCAN+rVV10.", "r²SCAN+rVV10": -0.81}, {"member": "tetragonal (P4₂/nmc), (110)", "note": "The bare film that its change counts from is only metastable, 0.54 J/m² over one that has left the phase, in r²SCAN+rVV10.", "r²SCAN+rVV10": -0.25}]}, {"quantity": "the polar shift in the film's middle, as a percentage of the crystal's", "methods_and_checks": ["Single points, in VASP unless another code is named, on r²SCAN+rVV10 structures that the learned potential PET-MAD searched, at 0 K with static nuclei. One-shot HSE06 is HSE06's energy and levels on r²SCAN+rVV10's orbitals, without self-consistency. It hasn't been checked against measurements. A search with twice the effort, from another seed, found a lower form, by over 0.02 J/m², in 3 of 34 films with an ending or moved ions that keep their phase. The largest gain was 0.09 J/m², or 8% of their mean surface energy. The records give the forms so found, but a film with no such start may have missed as much. With hydrogen on the faces, the levels depend on which of several nearly tied arrangements is lowest. In 33 of our first 94 watered films with several forms, those within 0.1 eV of each other differed by over 0.5 eV in the vacuum's step, and by up to 1.9 eV, or 30% of an ionisation energy."], "members": [{"member": "polar orthorhombic (Pca2₁), (001)", "note": "It has left its phase, as it was cut."}, {"member": "polar orthorhombic (Pca2₁), (010)", "note": "The bare film that its change counts from is only metastable, 0.37 J/m² over one that has left the phase, in r²SCAN+rVV10.", "r²SCAN+rVV10": 106.0}, {"member": "polar orthorhombic (Pca2₁), (100)", "note": "The bare film that its change counts from is only metastable, 0.03 J/m² over one that has left the phase, in r²SCAN+rVV10.", "r²SCAN+rVV10": 97.0}]}]}